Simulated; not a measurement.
{"material": "amorphous SiO₂/largely crystalline HfO₂ with an oxide layer of 50% Sn and 50% Sr", "family": "dipole layers between amorphous silica and largely crystalline hafnia", "design": {"dopant": "Sr", "codopant": "Sn", "share": 50}, "added_cations_1e14_per_cm2": {"Sn": 3.63, "Sr": 3.63}, "method": "Learned potentials made this structure. NEP89 quenched the two films, and PET-MAD relaxed them, and then, with every mass set to 25 u, melted the middle of the stack at 5000 K, held it at 3200 K for 4.5 ps, cooled it to 1400 K in 9 ps and then to 100 K, and relaxed it. r²SCAN at 500 eV (PAW, Γ point, dipole correction) then relaxed it for up to 12 steps, towards 0.12 eV/Å. Atoms tagged 0 stayed where the potentials put them, and those tagged 2 moved as one body. The undoped stacks' and crystalline oxides' values were calculated beforehand in the DFT code, with the same PAW files. A threshold shift is the vacuum step of a blank, which is the same stack with a layer of HfO₂, less this stack's.", "check_against_measurements": "This method missed its check: for six elements, differences between mean shifts were 0.32 V off, where 0.25 was allowed and predicting no change gives 0.44. That supports a large change's direction, and not its size. The other quantities are unchecked. No measured shift was compared for Sn. Measured with Sr alone, in other stacks: the most negative of five caps of unknown dose (Kirsch et al., Applied Physics Letters, 2008), whose shifts were 0.25 to 0.6 V in size (Sivasubramani et al., VLSI Symposium 2007).", "limits": "There is no silicon channel, gate metal or fixed charge, and the layer was put at the interface by hand. The potentials have no explicit long-range electrostatics. PET-MAD's energies favour large dipoles more than r²SCAN's do, so it probably exaggerates differences between layers. The slab's free faces can set its gap. The melt's height is fixed by an assumed volume for each oxide, which the added thickness mostly repeats.", "note": "This is one small glass. Its step scatters from glass to glass by 0.6 to 1.2 V, depending on the layer, so only the mean of many is a prediction. A state's shares are as the DFT code divides it among the atoms, and another division would give other shares.", "zero_of_the_shifts": "The blank only adds HfO₂ to HfO₂, which should shift nothing, yet its vacuum step lies 0.26 ± 0.05 V from that of the stack with no layer, for an unknown cause. So the zero of these shifts is unsure by about that much, and those from the blank were mostly more negative than the measured ones.", "threshold_shift_of_all_cells_V": {"mean": -0.624, "standard_error": 0.077, "cells": 123, "mean_from_the_stack_with_no_layer": -0.378}, "left_out_of_the_mean_because": "the gap was under 0.2 eV", "r2SCAN": {"vacuum_step_hafnia_less_silica_eV": -0.651, "slab_gap_eV": 0.049, "highest_filled_state_shares": {"O": 0.92, "Si": 0.0, "Hf": 0.04, "Sn": 0.04, "Sr": 0.0}, "lowest_empty_state_shares": {"O": 0.66, "Si": 0.0, "Hf": 0.03, "Sn": 0.31, "Sr": 0.0}, "threshold_shift_V": -0.934, "largest_force_left_eV_per_angstrom": 0.094, "dopants": {"Sn": {"effective_coordination_number": 4.32, "oxygen_bond_angstrom": 2.011, "share_of_its_oxygens_on_Si": 0.39, "share_of_its_oxygens_on_Hf": 0.61}, "Sr": {"effective_coordination_number": 5.3, "oxygen_bond_angstrom": 2.558, "share_of_its_oxygens_on_Si": 0.53, "share_of_its_oxygens_on_Hf": 0.53}}, "Si_O_Si_bridges": 40, "oxygens_on_one_Si": 16, "O_O_bonds": 0}, "structure_from_the_learned_potentials": {"cell_angstrom": [10.5, 10.5, 29.0], "elements": "O O Si O O O O Si O O O Si O O O Si O Si Si O O O O O O O Si O Si Si O O O Si O O Si O Si O Si O O O O Si O O Si O Si O O O O Si O O Si O O Si Si O O Si Si O Si Si O O O Hf O Hf O Hf Hf Hf Hf Hf O O O O O Hf O O O O O O O Hf O Hf O Hf O Hf O O Hf O Hf O Hf O O O Hf O O O O Hf O O O O O Hf O Hf Hf O O O Hf O Hf O O O O Hf O Hf O O O O Sn O O Sr O O O O Sn Sn Sr O O Sn O O Sr O O Sr", "tags": "01110110011110011111010011011001010100000110011000001100011110110000110111122212122222121112121122212221112212111122212212121121121111112222212111111111111111111111", "positions_angstrom": [[8.967, 6.445, 8.169], [2.587, 1.563, 14.199], [0.909, 1.948, 11.05], [4.712, 6.983, 9.557], [9.405, 0.626, 8.055], [8.997, 1.193, 13.581], [9.089, 4.982, 10.293], [9.169, 3.607, 6.3], [5.308, 5.463, 5.342], [6.467, 7.33, 14.578], [5.211, 7.917, 11.776], [6.69, 8.434, 11.184], [8.828, 9.977, 17.777], [7.286, 8.563, 7.933], [1.901, 3.538, 7.582], [10.147, 7.025, 15.305], [7.595, 9.193, 12.239], [2.014, 4.25, 9.01], [9.062, 0.212, 9.536], [3.208, 9.301, 9.726], [4.008, 9.13, 7.422], [3.608, 4.673, 9.148], [6.119, 5.39, 7.774], [0.86, 5.498, 8.842], [4.115, 10.214, 12.87], [7.631, 7.61, 17.123], [3.455, 10.267, 8.417], [8.432, 3.459, 12.342], [2.636, 0.447, 13.059], [6.698, 5.622, 6.222], [3.082, 10.198, 5.26], [9.984, 3.565, 14.572], [2.336, 0.606, 7.594], [8.474, 8.906, 16.638], [7.866, 4.524, 5.875], [2.089, 0.977, 11.574], [9.377, 0.523, 6.428], [7.292, 7.122, 5.866], [1.704, 3.716, 5.98], [3.676, 7.601, 5.126], [1.979, 0.696, 5.999], [3.362, 3.945, 11.994], [5.88, 9.48, 10.17], [3.804, 6.419, 7.306], [4.608, 0.813, 8.94], [7.502, 6.203, 14.105], [7.533, 0.773, 9.703], [8.884, 2.026, 5.976], [8.414, 7.812, 8.844], [9.402, 3.874, 7.885], [4.685, 5.792, 8.497], [0.396, 0.261, 5.851], [1.43, 3.085, 9.998], [7.389, 9.78, 15.745], [2.661, 4.949, 5.417], [9.754, 5.168, 8.79], [0.123, 4.007, 5.618], [0.383, 2.739, 12.355], [9.514, 2.675, 13.281], [5.806, 3.039, 13.661], [7.527, 7.412, 10.191], [7.172, 8.71, 6.299], [7.91, 4.679, 11.42], [5.62, 1.498, 11.262], [8.358, 9.813, 5.93], [4.127, 9.036, 5.805], [3.829, 6.07, 5.723], [2.122, 2.226, 5.423], [3.964, 8.051, 10.532], [5.903, 0.581, 9.97], [5.762, 9.239, 5.633], [9.32, 9.057, 9.489], [5.807, 1.439, 18.576], [7.108, 0.879, 17.166], [2.684, 2.884, 18.092], [3.852, 9.419, 22.339], [0.351, 5.538, 23.819], [2.099, 1.582, 23.442], [2.724, 7.166, 16.074], [7.348, 4.175, 22.349], [5.537, 3.117, 19.696], [2.1, 6.835, 23.447], [9.09, 5.585, 21.867], [7.352, 7.983, 23.874], [9.088, 0.334, 21.856], [0.35, 7.98, 23.87], [4.134, 1.587, 20.276], [0.35, 4.172, 22.344], [5.612, 3.964, 17.834], [8.604, 4.907, 18.329], [7.325, 9.782, 20.206], [5.603, 8.304, 22.058], [7.372, 4.943, 15.162], [2.099, 5.584, 21.864], [0.344, 4.402, 20.133], [3.657, 4.604, 17.797], [7.348, 2.73, 23.871], [7.35, 9.421, 22.339], [9.096, 3.058, 22.055], [9.254, 0.084, 19.736], [9.099, 8.305, 22.055], [0.349, 9.42, 22.34], [7.344, 0.288, 23.813], [5.565, 1.42, 15.89], [5.69, 8.07, 16.343], [4.131, 8.856, 15.325], [9.096, 1.584, 23.441], [5.598, 3.058, 22.058], [2.194, 1.938, 19.758], [5.601, 5.587, 21.865], [10.323, 3.316, 17.663], [3.954, 4.285, 19.979], [9.128, 4.082, 16.345], [1.795, 9.579, 13.48], [3.851, 0.285, 23.812], [2.102, 3.055, 22.052], [0.35, 2.728, 23.864], [5.843, 3.421, 15.623], [5.597, 0.335, 21.854], [3.85, 7.979, 23.869], [7.352, 3.746, 20.294], [2.1, 8.305, 22.055], [7.738, 2.606, 16.334], [5.602, 6.834, 23.452], [1.866, 6.907, 19.352], [0.414, 5.808, 18.604], [5.598, 1.581, 23.442], [2.239, 0.316, 18.711], [9.992, 5.964, 16.487], [0.342, 0.287, 23.812], [5.382, 10.333, 19.704], [5.641, 9.571, 17.791], [9.259, 3.275, 19.455], [0.086, 1.683, 19.995], [1.983, 5.573, 17.094], [8.282, 1.618, 18.82], [7.347, 5.538, 23.829], [9.099, 6.835, 23.451], [3.847, 2.727, 23.871], [3.85, 4.171, 22.346], [2.097, 0.332, 21.859], [7.435, 5.823, 12.508], [3.85, 5.537, 23.821], [0.354, 9.434, 20.194], [3.516, 8.271, 13.322], [3.968, 4.022, 15.851], [9.683, 7.257, 18.994], [9.843, 9.47, 13.182], [9.78, 8.572, 15.75], [2.795, 7.617, 11.547], [3.528, 6.56, 14.277], [10.164, 0.946, 10.513], [5.14, 3.369, 11.822], [7.759, 6.653, 19.185], [6.438, 0.532, 13.59], [1.114, 7.051, 14.736], [3.825, 9.172, 20.176], [2.033, 8.853, 19.194], [2.143, 8.709, 17.177], [6.521, 4.244, 10.687], [2.232, 4.09, 14.044], [9.059, 6.761, 14.133], [4.498, 6.663, 17.107], [3.199, 0.619, 16.437]]}, "structure_after_r2SCAN": {"cell_angstrom": [10.5, 10.5, 29.0], "elements": "O O Si O O O O Si O O O Si O O O Si O Si Si O O O O O O O Si O Si Si O O O Si O O Si O Si O Si O O O O Si O O Si O Si O O O O Si O O Si O O Si Si O O Si Si O Si Si O O O Hf O Hf O Hf Hf Hf Hf Hf O O O O O Hf O O O O O O O Hf O Hf O Hf O Hf O O Hf O Hf O Hf O O O Hf O O O O Hf O O O O O Hf O Hf Hf O O O Hf O Hf O O O O Hf O Hf O O O O Sn O O Sr O O O O Sn Sn Sr O O Sn O O Sr O O Sr", "tags": "01110110011110011111010011011001010100000110011000001100011110110000110111122212122222121112121122212221112212111122212212121121121111112222212111111111111111111111", "positions_angstrom": [[8.967, 6.445, 8.169], [2.557, 1.525, 14.112], [0.91, 1.922, 10.997], [4.724, 6.995, 9.536], [9.405, 0.626, 8.055], [8.987, 1.118, 13.483], [9.08, 4.968, 10.288], [9.169, 3.607, 6.3], [5.308, 5.463, 5.342], [6.459, 7.257, 14.541], [5.167, 7.897, 11.752], [6.65, 8.401, 11.156], [8.823, 9.9, 17.631], [7.286, 8.563, 7.933], [1.901, 3.538, 7.582], [10.078, 6.924, 15.176], [7.555, 9.134, 12.231], [2.012, 4.253, 9.004], [9.053, 0.198, 9.521], [3.195, 9.298, 9.718], [4.008, 9.13, 7.422], [3.607, 4.675, 9.147], [6.119, 5.39, 7.774], [0.86, 5.498, 8.842], [4.097, 10.171, 12.819], [7.573, 7.554, 17.126], [3.455, 10.267, 8.417], [8.4, 3.41, 12.296], [2.622, 0.402, 12.983], [6.698, 5.622, 6.222], [3.082, 10.198, 5.26], [9.946, 3.467, 14.511], [2.336, 0.606, 7.594], [8.413, 8.839, 16.51], [7.866, 4.524, 5.875], [2.085, 0.939, 11.504], [9.377, 0.523, 6.428], [7.292, 7.122, 5.866], [1.704, 3.716, 5.98], [3.676, 7.601, 5.126], [1.979, 0.696, 5.999], [3.338, 3.883, 11.892], [5.874, 9.464, 10.151], [3.804, 6.419, 7.306], [4.608, 0.813, 8.94], [7.438, 6.11, 14.013], [7.529, 0.753, 9.697], [8.884, 2.026, 5.976], [8.414, 7.812, 8.844], [9.402, 3.874, 7.885], [4.685, 5.792, 8.497], [0.396, 0.261, 5.851], [1.41, 3.071, 9.966], [7.288, 9.666, 15.66], [2.661, 4.949, 5.417], [9.754, 5.168, 8.79], [0.123, 4.007, 5.618], [0.375, 2.707, 12.307], [9.492, 2.599, 13.186], [5.752, 3.018, 13.59], [7.515, 7.393, 10.18], [7.172, 8.71, 6.299], [7.87, 4.611, 11.348], [5.619, 1.468, 11.25], [8.358, 9.813, 5.93], [4.127, 9.036, 5.805], [3.829, 6.07, 5.723], [2.122, 2.226, 5.423], [3.93, 8.031, 10.496], [5.901, 0.561, 9.953], [5.762, 9.239, 5.633], [9.318, 9.048, 9.5], [5.831, 1.345, 18.511], [7.063, 0.801, 17.067], [2.579, 2.835, 18.046], [3.825, 9.351, 22.194], [0.324, 5.469, 23.674], [2.072, 1.514, 23.298], [2.656, 7.07, 15.971], [7.321, 4.107, 22.204], [5.49, 3.016, 19.604], [2.074, 6.766, 23.302], [9.063, 5.517, 21.723], [7.325, 7.914, 23.729], [9.061, 0.266, 21.711], [0.323, 7.912, 23.725], [4.1, 1.481, 20.145], [0.323, 4.103, 22.2], [5.558, 3.866, 17.738], [8.494, 4.869, 18.28], [7.315, 9.603, 20.033], [5.576, 8.236, 21.914], [7.307, 4.87, 15.104], [2.072, 5.516, 21.719], [0.3, 4.334, 20.029], [3.616, 4.524, 17.726], [7.32, 2.662, 23.727], [7.322, 9.352, 22.195], [9.07, 2.99, 21.911], [9.241, -0.003, 19.602], [9.072, 8.236, 21.91], [0.322, 9.352, 22.196], [7.317, 0.22, 23.669], [5.515, 1.342, 15.817], [5.585, 8.032, 16.227], [4.027, 8.801, 15.273], [9.069, 1.516, 23.297], [5.571, 2.99, 21.913], [2.157, 1.799, 19.685], [5.574, 5.518, 21.721], [10.224, 3.502, 17.631], [3.93, 4.204, 19.884], [9.008, 4.032, 16.153], [1.773, 9.535, 13.404], [3.824, 0.217, 23.668], [2.074, 2.987, 21.908], [0.323, 2.66, 23.72], [5.752, 3.334, 15.546], [5.57, 0.267, 21.709], [3.823, 7.911, 23.725], [7.309, 3.669, 20.164], [2.073, 8.237, 21.91], [7.699, 2.529, 16.245], [5.574, 6.766, 23.307], [1.874, 6.762, 19.23], [0.442, 5.636, 18.456], [5.571, 1.512, 23.298], [2.205, 0.206, 18.592], [9.879, 5.924, 16.413], [0.315, 0.219, 23.667], [5.335, 10.235, 19.589], [5.592, 9.49, 17.688], [9.195, 3.175, 19.439], [0.044, 1.615, 19.864], [1.926, 5.456, 16.965], [8.287, 1.543, 18.692], [7.32, 5.47, 23.685], [9.072, 6.767, 23.306], [3.82, 2.659, 23.727], [3.823, 4.103, 22.201], [2.07, 0.264, 21.715], [7.295, 5.719, 12.438], [3.823, 5.469, 23.676], [0.328, 9.349, 20.048], [3.47, 8.235, 13.24], [3.89, 3.934, 15.778], [9.78, 7.22, 18.905], [9.855, 9.42, 12.962], [9.66, 8.468, 15.566], [2.749, 7.562, 11.482], [3.51, 6.516, 14.192], [10.153, 0.916, 10.51], [5.12, 3.343, 11.739], [7.932, 6.658, 18.977], [6.428, 0.502, 13.492], [1.054, 6.944, 14.639], [3.789, 9.06, 20.033], [2.001, 8.737, 19.082], [1.974, 8.566, 17.077], [6.513, 4.156, 10.58], [2.208, 4.042, 13.922], [9.022, 6.568, 14.004], [4.442, 6.602, 17.023], [3.119, 0.562, 16.317]]}, "run_times": ["melt and quench of 2 cells with the learned potential PET-MAD, 64 runs (164 atoms): 2,154 to 6,388 s each on 4 vCPUs (AMD EPYC, Intel Xeon).", "r²SCAN relaxation, 127 runs (164 atoms): 113 to 1,072 s each on 16 vCPUs (AMD EPYC, Intel Xeon).", "HSE06 single point, 3 runs (164 atoms): 432 to 1,224 s each on 16 vCPUs (AMD EPYC, Intel Xeon)."]}